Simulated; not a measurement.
{"material": "amorphous Ta₀.₇Zr₀.₃O₂.₃₅ on Ge", "family": "amorphous insulators on silicon, germanium and other cubic channels", "design": {"channel": "Ge", "host": "Ta", "guest": "Zr", "share": 0.3, "nitrogen": 0}, "what": "one periodic stack of amorphous Ta₀.₇Zr₀.₃O₂.₃₅ and Ge(001), with two interfaces", "formula": "Ta26Zr11Ge88O103", "method": "A stack is periodic, with two abrupt interfaces on Ge(001), and has no native oxide, interlayer, hydrogen or fixed charge. The insulator has just enough extra anions to take the electrons of the faces' cut bonds. The insulator was melted and quenched between the faces by the learned potential PET-MAD, with every mass set to 25 u, under restraints that keep the channel whole, its back bonds free of anions, the anions apart and the film unpolarised. Then r²SCAN relaxed it for up to about eight steps at one k-point, with the channel's inner planes held, and lined up the two sides by the potentials at their atoms. The insulator's edges are medians over 6 cells of the glass alone, which PET-MAD quenched and r²SCAN relaxed. They are from PBE0 with 1/ε∞ of exact exchange, in one snapshot of PET-MAD's zero-point and 300 K vibrations. The channel's edges are HSE06's at r²SCAN's lattice, with the valence edge raised as spin–orbit coupling raises r²SCAN's. The code is our DFT code, but for the channel's lattice and spin–orbit shift and the glass's ε∞, which are VASP's.", "check_against_measurements": {"summary": "This method failed its check, against internal photoemission from one group on 12 channels and photoemission from seven groups on silicon. Between channels, a change in the insulator's conduction edge over the channel's valence edge was 0.68 eV off (root mean square), where 0.5 was allowed and predicting no change gives 0.70. A change of insulator was 0.69 eV off for electrons, against 0.64, and 0.87 for holes, against 0.92. Without silica, both were about twice as far off as predicting no change. Against internal photoemission, the conduction edges of insulators other than silica lay 0.5 eV too low on silicon, on average, and 0.5 eV too high on germanium. Barriers for holes were 0.7 eV too high on average, and Al₂O₃'s and HfO₂'s on silicon 0.9 to 2.3 eV too high. Nine of the alloy channels weren't compared, SiGe among them. The channel's gap, which the barrier for electrons subtracts, is unchecked, as are the density, the permittivity and the bonds.", "properties": {}}, "caveats": ["The potential feels no long-range field, and it sets where the ions near the interface end up, and so the interface's dipole. Melting eight pairs again in r²SCAN moved their mean barriers by up to 0.7 eV, and the standard errors leave that out.", "A stack has a gap if r²SCAN gives it over 0.3 eV at its one k-point. The others are averaged in, and the mean is unsound if they are the majority.", "By our own rule, a cell is partly crystallised if its cations' strongest Bragg peak is over half a perfect crystal's. Glassy ones have 0.15 to 0.4 of it, and some lie between.", "The hybrid's gaps of these glasses can miss those of real films by about 2 eV either way. Silica's is 9.9 eV against a measured 8.9 (Afanas'ev and Stesmans, 2000)."], "this_stack": {"electron_barrier_ev": 1.723, "hole_barrier_ev": 3.208, "r2scan_gap_at_one_k_point_ev": 0.775}, "mean_of_all_stacks": {"electron_barrier_ev": 1.791, "hole_barrier_ev": 3.133, "percent_with_a_gap": 90.0}, "partly_crystallised": false, "strongest_bragg_peak_of_the_cations": 0.184, "mean_atom_of_the_channel_faces": {"bonds_to_insulator_anions": 2.0, "bonds_to_insulator_cations": 0.0, "bonds_along_the_face": 0.0, "share_with_under_four_bonds": 0.0}, "largest_force_left_ev_angstrom": 0.112, "quench_ps": 13.8, "structure_from_learned_potential": {"lattice_angstrom": [[11.361, 0.0, 0.0], [0.0, 11.361, 0.0], [0.0, 0.0, 33.163]], "sites_fractional": [["Ge", 0.0294, 0.0414, 0.4299], ["Ge", 0.2435, 0.2468, 0.4203], ["Ge", 0.9731, 0.4838, 0.4319], ["Ge", 0.2832, 0.7605, 0.4301], ["Ge", 0.466, 0.9993, 0.428], ["Ge", 0.782, 0.2631, 0.4245], ["Ge", 0.4698, 0.4274, 0.4422], ["Ge", 0.7512, 0.7534, 0.4325], ["Ge", 0.1203, 0.3882, 0.3859], ["Ge", 0.3662, 0.123, 0.3788], ["Ge", 0.1245, 0.8721, 0.3912], ["Ge", 0.3918, 0.6068, 0.393], ["Ge", 0.6192, 0.3642, 0.3893], ["Ge", 0.8916, 0.1315, 0.3814], ["Ge", 0.6307, 0.8896, 0.3905], ["Ge", 0.8616, 0.619, 0.3876], ["Ge", 0.0088, 0.2592, 0.3407], ["Ge", 0.241, 0.9903, 0.342], ["Ge", 0.9962, 0.7475, 0.3465], ["Ge", 0.2554, 0.5063, 0.345], ["Ge", 0.5009, 0.2479, 0.3421], ["Ge", 0.754, 0.0046, 0.3438], ["Ge", 0.5064, 0.7506, 0.3473], ["Ge", 0.7406, 0.4944, 0.3442], ["Ge", 0.125, 0.125, 0.2998], ["Ge", 0.375, 0.375, 0.2998], ["Ge", 0.125, 0.625, 0.2998], ["Ge", 0.375, 0.875, 0.2998], ["Ge", 0.625, 0.125, 0.2998], ["Ge", 0.875, 0.375, 0.2998], ["Ge", 0.625, 0.625, 0.2998], ["Ge", 0.875, 0.875, 0.2998], ["Ge", 0.0, 0.0, 0.2569], ["Ge", 0.25, 0.25, 0.2569], ["Ge", 0.0, 0.5, 0.2569], ["Ge", 0.25, 0.75, 0.2569], ["Ge", 0.5, 0.0, 0.2569], ["Ge", 0.75, 0.25, 0.2569], ["Ge", 0.5, 0.5, 0.2569], ["Ge", 0.75, 0.75, 0.2569], ["Ge", 0.125, 0.375, 0.2141], ["Ge", 0.375, 0.125, 0.2141], ["Ge", 0.125, 0.875, 0.2141], ["Ge", 0.375, 0.625, 0.2141], ["Ge", 0.625, 0.375, 0.2141], ["Ge", 0.875, 0.125, 0.2141], ["Ge", 0.625, 0.875, 0.2141], ["Ge", 0.875, 0.625, 0.2141], ["Ge", 0.0, 0.25, 0.1713], ["Ge", 0.25, 0.0, 0.1713], ["Ge", 0.0, 0.75, 0.1713], ["Ge", 0.25, 0.5, 0.1713], ["Ge", 0.5, 0.25, 0.1713], ["Ge", 0.75, 0.0, 0.1713], ["Ge", 0.5, 0.75, 0.1713], ["Ge", 0.75, 0.5, 0.1713], ["Ge", 0.125, 0.125, 0.1285], ["Ge", 0.375, 0.375, 0.1285], ["Ge", 0.125, 0.625, 0.1285], ["Ge", 0.375, 0.875, 0.1285], ["Ge", 0.625, 0.125, 0.1285], ["Ge", 0.875, 0.375, 0.1285], ["Ge", 0.625, 0.625, 0.1285], ["Ge", 0.875, 0.875, 0.1285], ["Ge", 0.0019, 0.9989, 0.083], ["Ge", 0.2356, 0.262, 0.0901], ["Ge", 0.9957, 0.5047, 0.0836], ["Ge", 0.2496, 0.7521, 0.0828], ["Ge", 0.4979, 0.0011, 0.0865], ["Ge", 0.7511, 0.2535, 0.0845], ["Ge", 0.4993, 0.5073, 0.086], ["Ge", 0.7469, 0.7549, 0.0875], ["Ge", 0.1207, 0.3752, 0.0419], ["Ge", 0.365, 0.1389, 0.0539], ["Ge", 0.1332, 0.8797, 0.0372], ["Ge", 0.3811, 0.632, 0.0404], ["Ge", 0.6343, 0.3936, 0.0446], ["Ge", 0.8707, 0.1247, 0.0412], ["Ge", 0.6249, 0.8773, 0.0447], ["Ge", 0.8751, 0.6434, 0.0437], ["Ge", 0.0082, 0.2319, 0.9979], ["Ge", 0.2423, 0.0461, 0.0034], ["Ge", 0.9834, 0.7737, 0.9963], ["Ge", 0.2866, 0.4665, 0.0054], ["Ge", 0.4902, 0.2664, 0.0156], ["Ge", 0.7626, 0.9799, 0.9999], ["Ge", 0.5157, 0.7544, 0.9969], ["Ge", 0.7268, 0.5496, 0.0016], ["O", 0.381, 0.8767, 0.444], ["O", 0.2297, 0.1935, 0.8361], ["Ta", 0.7837, 0.0221, 0.6782], ["Zr", 0.377, 0.5594, 0.8528], ["Ta", 0.188, 0.3537, 0.6899], ["O", 0.1959, 0.5394, 0.8669], ["O", 0.9502, 0.5206, 0.5923], ["O", 0.3239, 0.2669, 0.6823], ["O", 0.2119, 0.496, 0.7162], ["O", 0.0311, 0.5446, 0.4761], ["O", 0.0529, 0.7963, 0.7111], ["O", 0.9294, 0.692, 0.5387], ["O", 0.0244, 0.081, 0.8697], ["O", 0.6425, 0.7198, 0.4688], ["O", 0.1487, 0.4143, 0.6392], ["O", 0.3337, 0.0141, 0.5545], ["O", 0.4495, 0.0804, 0.4742], ["O", 0.8163, 0.51, 0.9607], ["O", 0.6833, 0.4989, 0.704], ["O", 0.4884, 0.814, 0.7496], ["O", 0.7467, 0.7886, 0.8384], ["O", 0.255, 0.8698, 0.7546], ["O", 0.8102, 0.3637, 0.6482], ["O", 0.962, 0.1676, 0.5306], ["O", 0.0561, 0.6148, 0.7615], ["Zr", 0.05, 0.5556, 0.5356], ["Ta", 0.2553, 0.3033, 0.7938], ["O", 0.4708, 0.2466, 0.5435], ["O", 0.4183, 0.0618, 0.7112], ["O", 0.8479, 0.1386, 0.7137], ["Ta", 0.7963, 0.6318, 0.5793], ["O", 0.1977, 0.6368, 0.5535], ["O", 0.7233, 0.5798, 0.6271], ["O", 0.1794, 0.1503, 0.597], ["O", 0.485, 0.1999, 0.922], ["O", 0.8869, 0.8936, 0.9868], ["O", 0.3946, 0.8863, 0.8309], ["O", 0.9228, 0.2881, 0.9566], ["Ta", 0.7075, 0.8752, 0.8849], ["O", 0.2968, 0.8267, 0.5966], ["O", 0.5883, 0.4063, 0.5979], ["Zr", 0.6016, 0.8142, 0.5175], ["Ta", 0.1017, 0.6309, 0.7069], ["O", 0.1055, 0.4134, 0.8091], ["Ta", 0.842, 0.3916, 0.9188], ["O", 0.1215, 0.1286, 0.9823], ["O", 0.8798, 0.3543, 0.7501], ["O", 0.8694, 0.2813, 0.8746], ["Ta", 0.1527, 0.9256, 0.7144], ["O", 0.1734, 0.2493, 0.9152], ["Ta", 0.5218, 0.3422, 0.8926], ["O", 0.7427, 0.5099, 0.5462], ["O", 0.2571, 0.6656, 0.8057], ["Ta", 0.8665, 0.1451, 0.8433], ["O", 0.1463, 0.1412, 0.4442], ["Zr", 0.6599, 0.6306, 0.844], ["O", 0.2131, 0.5096, 0.9615], ["Ta", 0.3635, 0.752, 0.6452], ["O", 0.7873, 0.5463, 0.8818], ["Zr", 0.7948, 0.1004, 0.5148], ["O", 0.7402, 0.1673, 0.4627], ["Ta", 0.1766, 0.1157, 0.8823], ["O", 0.4696, 0.853, 0.6718], ["O", 0.9935, 0.5507, 0.6771], ["O", 0.5812, 0.0282, 0.7655], ["Zr", 0.1772, 0.427, 0.912], ["O", 0.6846, 0.9913, 0.9536], ["O", 0.469, 0.8481, 0.957], ["O", 0.996, 0.4747, 0.9092], ["O", 0.0162, 0.7079, 0.9502], ["O", 0.6887, 0.7476, 0.5628], ["Ta", 0.9728, 0.4085, 0.6347], ["O", 0.989, 0.2784, 0.6025], ["Zr", 0.4095, 0.8497, 0.894], ["Ta", 0.3773, 0.7831, 0.7902], ["O", 0.0238, 0.2969, 0.6873], ["O", 0.2223, 0.203, 0.5192], ["O", 0.6183, 0.6445, 0.9795], ["Zr", 0.5631, 0.1847, 0.7907], ["O", 0.7091, 0.8987, 0.7058], ["O", 0.1379, 0.8686, 0.5201], ["Ta", 0.9225, 0.9187, 0.61], ["O", 0.2291, 0.9573, 0.6654], ["O", 0.3505, 0.322, 0.4525], ["O", 0.0741, 0.0606, 0.7307], ["O", 0.2571, 0.7061, 0.4794], ["Ta", 0.0865, 0.2334, 0.5554], ["O", 0.3939, 0.0908, 0.6268], ["Ta", 0.5439, 0.9429, 0.7172], ["O", 0.3641, 0.4093, 0.8961], ["O", 0.443, 0.6267, 0.6321], ["O", 0.675, 0.3532, 0.9183], ["O", 0.6209, 0.3166, 0.7569], ["O", 0.8865, 0.7643, 0.6132], ["O", 0.6699, 0.97, 0.5128], ["O", 0.9527, 0.0095, 0.4749], ["O", 0.7227, 0.2335, 0.543], ["O", 0.5756, 0.7613, 0.8839], ["Ta", 0.661, 0.4312, 0.6478], ["O", 0.529, 0.2628, 0.8455], ["Ta", 0.1106, 0.5754, 0.8149], ["O", 0.5416, 0.4332, 0.4884], ["O", 0.4849, 0.6647, 0.8142], ["O", 0.0003, 0.656, 0.8467], ["Ta", 0.7329, 0.4315, 0.7516], ["O", 0.9362, 0.955, 0.6682], ["O", 0.5744, 0.1511, 0.9924], ["O", 0.393, 0.3608, 0.9868], ["Ta", 0.2675, 0.7723, 0.5327], ["O", 0.5478, 0.5038, 0.8687], ["O", 0.5517, 0.9813, 0.8952], ["Zr", 0.6198, 0.3699, 0.5405], ["O", 0.3879, 0.223, 0.7763], ["O", 0.2382, 0.7001, 0.6793], ["O", 0.8851, 0.9469, 0.5518], ["Ta", 0.518, 0.0564, 0.9474], ["Ta", 0.2476, 0.0046, 0.6073], ["O", 0.0955, 0.3905, 0.5415], ["O", 0.2691, 0.9844, 0.8941], ["O", 0.3595, 0.0453, 0.9674], ["Ta", 0.461, 0.1679, 0.6699], ["Zr", 0.9631, 0.853, 0.5086], ["O", 0.5577, 0.3083, 0.6687], ["O", 0.4315, 0.7941, 0.5293], ["O", 0.8746, 0.7926, 0.4613], ["O", 0.6135, 0.0802, 0.6776], ["O", 0.7804, 0.0165, 0.621], ["O", 0.7314, 0.1751, 0.8145], ["O", 0.0869, 0.9414, 0.6015], ["O", 0.8744, 0.3708, 0.4486], ["O", 0.7167, 0.5381, 0.7935], ["Ta", 0.3731, 0.1409, 0.5204], ["O", 0.9623, 0.1652, 0.7946], ["O", 0.3386, 0.4357, 0.808], ["O", 0.3477, 0.6948, 0.8906], ["Zr", 0.9238, 0.6514, 0.9016], ["Ta", 0.9784, 0.2104, 0.7401], ["O", 0.8095, 0.7859, 0.9156], ["O", 0.154, 0.277, 0.7463], ["O", 0.796, 0.0145, 0.8695]]}, "structure_after_r2scan": {"lattice_angstrom": [[11.361, 0.0, 0.0], [0.0, 11.361, 0.0], [0.0, 0.0, 33.163]], "sites_fractional": [["Ge", 0.0302, 0.0399, 0.4271], ["Ge", 0.2439, 0.2443, 0.4178], ["Ge", 0.9737, 0.481, 0.4287], ["Ge", 0.284, 0.7575, 0.4267], ["Ge", 0.4687, 0.9935, 0.4246], ["Ge", 0.7827, 0.2623, 0.4212], ["Ge", 0.4701, 0.4254, 0.4382], ["Ge", 0.7564, 0.7514, 0.4288], ["Ge", 0.1219, 0.3869, 0.3846], ["Ge", 0.367, 0.1196, 0.3776], ["Ge", 0.124, 0.8696, 0.391], ["Ge", 0.3915, 0.6042, 0.3915], ["Ge", 0.6191, 0.361, 0.3876], ["Ge", 0.8931, 0.1309, 0.3796], ["Ge", 0.6352, 0.8891, 0.3893], ["Ge", 0.8629, 0.6163, 0.3853], ["Ge", 0.0097, 0.2594, 0.3394], ["Ge", 0.2396, 0.9882, 0.3412], ["Ge", 0.9965, 0.7468, 0.3451], ["Ge", 0.2555, 0.5059, 0.3434], ["Ge", 0.4997, 0.2463, 0.3408], ["Ge", 0.7547, 0.0049, 0.3423], ["Ge", 0.5066, 0.7501, 0.3466], ["Ge", 0.7401, 0.4927, 0.3428], ["Ge", 0.125, 0.125, 0.2998], ["Ge", 0.375, 0.375, 0.2998], ["Ge", 0.125, 0.625, 0.2998], ["Ge", 0.375, 0.875, 0.2998], ["Ge", 0.625, 0.125, 0.2998], ["Ge", 0.875, 0.375, 0.2998], ["Ge", 0.625, 0.625, 0.2998], ["Ge", 0.875, 0.875, 0.2998], ["Ge", 0.0, 0.0, 0.2569], ["Ge", 0.25, 0.25, 0.2569], ["Ge", 0.0, 0.5, 0.2569], ["Ge", 0.25, 0.75, 0.2569], ["Ge", 0.5, 0.0, 0.2569], ["Ge", 0.75, 0.25, 0.2569], ["Ge", 0.5, 0.5, 0.2569], ["Ge", 0.75, 0.75, 0.2569], ["Ge", 0.125, 0.375, 0.2141], ["Ge", 0.375, 0.125, 0.2141], ["Ge", 0.125, 0.875, 0.2141], ["Ge", 0.375, 0.625, 0.2141], ["Ge", 0.625, 0.375, 0.2141], ["Ge", 0.875, 0.125, 0.2141], ["Ge", 0.625, 0.875, 0.2141], ["Ge", 0.875, 0.625, 0.2141], ["Ge", 0.0, 0.25, 0.1713], ["Ge", 0.25, 0.0, 0.1713], ["Ge", 0.0, 0.75, 0.1713], ["Ge", 0.25, 0.5, 0.1713], ["Ge", 0.5, 0.25, 0.1713], ["Ge", 0.75, 0.0, 0.1713], ["Ge", 0.5, 0.75, 0.1713], ["Ge", 0.75, 0.5, 0.1713], ["Ge", 0.125, 0.125, 0.1285], ["Ge", 0.375, 0.375, 0.1285], ["Ge", 0.125, 0.625, 0.1285], ["Ge", 0.375, 0.875, 0.1285], ["Ge", 0.625, 0.125, 0.1285], ["Ge", 0.875, 0.375, 0.1285], ["Ge", 0.625, 0.625, 0.1285], ["Ge", 0.875, 0.875, 0.1285], ["Ge", 0.0012, 0.9973, 0.0832], ["Ge", 0.2359, 0.26, 0.0899], ["Ge", 0.9966, 0.503, 0.0838], ["Ge", 0.25, 0.75, 0.0826], ["Ge", 0.4976, 0.0006, 0.0869], ["Ge", 0.7505, 0.2531, 0.0844], ["Ge", 0.5008, 0.5058, 0.0848], ["Ge", 0.7472, 0.7527, 0.087], ["Ge", 0.1185, 0.3718, 0.0411], ["Ge", 0.3635, 0.1352, 0.0532], ["Ge", 0.1308, 0.877, 0.0367], ["Ge", 0.3783, 0.6269, 0.0383], ["Ge", 0.6337, 0.3896, 0.0419], ["Ge", 0.8673, 0.1203, 0.0414], ["Ge", 0.6219, 0.8751, 0.0442], ["Ge", 0.874, 0.638, 0.0428], ["Ge", 0.0045, 0.226, 0.9985], ["Ge", 0.2396, 0.0433, 0.003], ["Ge", 0.9791, 0.7708, 0.996], ["Ge", 0.2822, 0.46, 0.0033], ["Ge", 0.4857, 0.2625, 0.0146], ["Ge", 0.7608, 0.9743, 0.9996], ["Ge", 0.5167, 0.7486, 0.9962], ["Ge", 0.7292, 0.5461, 0.9985], ["O", 0.3898, 0.8666, 0.4399], ["O", 0.2245, 0.1781, 0.8312], ["Ta", 0.779, 0.0112, 0.6743], ["Zr", 0.3695, 0.5469, 0.8511], ["Ta", 0.1857, 0.3478, 0.6863], ["O", 0.1899, 0.5236, 0.8651], ["O", 0.9522, 0.5151, 0.5882], ["O", 0.3224, 0.2609, 0.6788], ["O", 0.2095, 0.4899, 0.7127], ["O", 0.0355, 0.5393, 0.4729], ["O", 0.0428, 0.7884, 0.7092], ["O", 0.9317, 0.6869, 0.5341], ["O", 0.0176, 0.0635, 0.8628], ["O", 0.6499, 0.7155, 0.4658], ["O", 0.148, 0.408, 0.6354], ["O", 0.3324, 0.0035, 0.5516], ["O", 0.4498, 0.0704, 0.4717], ["O", 0.8148, 0.511, 0.9551], ["O", 0.6765, 0.4893, 0.6991], ["O", 0.4825, 0.806, 0.7476], ["O", 0.7342, 0.7726, 0.8329], ["O", 0.2485, 0.8587, 0.7524], ["O", 0.8078, 0.3587, 0.6426], ["O", 0.9687, 0.1663, 0.5254], ["O", 0.0514, 0.6039, 0.76], ["Zr", 0.0542, 0.5519, 0.5321], ["Ta", 0.2484, 0.2928, 0.7904], ["O", 0.4777, 0.2363, 0.5399], ["O", 0.4172, 0.0542, 0.7086], ["O", 0.8459, 0.1299, 0.7085], ["Ta", 0.7982, 0.6256, 0.5742], ["O", 0.2006, 0.6348, 0.5503], ["O", 0.7226, 0.575, 0.6217], ["O", 0.1801, 0.143, 0.5932], ["O", 0.4811, 0.1818, 0.9178], ["O", 0.8831, 0.8892, 0.9844], ["O", 0.3912, 0.871, 0.8287], ["O", 0.912, 0.279, 0.9572], ["Ta", 0.6986, 0.8591, 0.8795], ["O", 0.2969, 0.8201, 0.5949], ["O", 0.5876, 0.4044, 0.592], ["Zr", 0.6034, 0.8107, 0.5129], ["Ta", 0.0955, 0.6237, 0.7056], ["O", 0.0979, 0.4014, 0.8069], ["Ta", 0.8348, 0.3744, 0.9171], ["O", 0.1172, 0.1243, 0.9819], ["O", 0.8738, 0.3446, 0.7445], ["O", 0.8625, 0.2625, 0.8735], ["Ta", 0.1479, 0.9141, 0.7118], ["O", 0.1618, 0.2305, 0.9102], ["Ta", 0.5138, 0.3267, 0.8901], ["O", 0.7469, 0.5035, 0.5411], ["O", 0.2476, 0.6557, 0.8051], ["Ta", 0.8591, 0.1324, 0.8389], ["O", 0.1451, 0.1401, 0.4419], ["Zr", 0.6548, 0.6109, 0.8405], ["O", 0.2073, 0.4932, 0.9583], ["Ta", 0.3586, 0.745, 0.6441], ["O", 0.7803, 0.5298, 0.878], ["Zr", 0.7991, 0.0964, 0.5102], ["O", 0.7393, 0.1672, 0.4597], ["Ta", 0.1689, 0.0987, 0.877], ["O", 0.4672, 0.8451, 0.6696], ["O", 0.992, 0.5423, 0.6741], ["O", 0.5776, 0.0182, 0.7639], ["Zr", 0.1698, 0.409, 0.9096], ["O", 0.6809, 0.9874, 0.9538], ["O", 0.4698, 0.84, 0.9551], ["O", 0.989, 0.4557, 0.9067], ["O", 0.0073, 0.6994, 0.95], ["O", 0.6922, 0.7422, 0.5577], ["Ta", 0.9725, 0.4015, 0.6304], ["O", 0.9898, 0.2731, 0.5978], ["Zr", 0.4048, 0.8368, 0.8921], ["Ta", 0.3712, 0.769, 0.788], ["O", 0.0213, 0.2891, 0.6824], ["O", 0.2288, 0.198, 0.5157], ["O", 0.6209, 0.6426, 0.9778], ["Zr", 0.556, 0.1767, 0.7872], ["O", 0.7053, 0.8895, 0.7033], ["O", 0.1401, 0.8667, 0.5156], ["Ta", 0.9206, 0.9112, 0.606], ["O", 0.2255, 0.9478, 0.6626], ["O", 0.352, 0.3211, 0.449], ["O", 0.0709, 0.0517, 0.7265], ["O", 0.2591, 0.7034, 0.4763], ["Ta", 0.0917, 0.2298, 0.5512], ["O", 0.3921, 0.0825, 0.6242], ["Ta", 0.5412, 0.9337, 0.7153], ["O", 0.3568, 0.3928, 0.8937], ["O", 0.4355, 0.6172, 0.6322], ["O", 0.6673, 0.3413, 0.917], ["O", 0.6146, 0.3017, 0.7504], ["O", 0.8894, 0.7563, 0.6086], ["O", 0.6756, 0.9644, 0.5072], ["O", 0.9486, 0.0069, 0.4714], ["O", 0.7293, 0.229, 0.5399], ["O", 0.5685, 0.7443, 0.8804], ["Ta", 0.6588, 0.4267, 0.6424], ["O", 0.52, 0.2509, 0.8421], ["Ta", 0.1016, 0.5634, 0.8144], ["O", 0.5441, 0.4296, 0.4843], ["O", 0.4766, 0.6483, 0.8107], ["O", 0.9913, 0.6385, 0.8473], ["Ta", 0.7253, 0.4187, 0.7464], ["O", 0.9328, 0.9463, 0.6642], ["O", 0.5636, 0.1451, 0.9899], ["O", 0.3882, 0.3537, 0.9847], ["Ta", 0.2695, 0.7698, 0.5291], ["O", 0.5402, 0.4884, 0.8657], ["O", 0.5494, 0.9643, 0.8935], ["Zr", 0.6232, 0.3631, 0.5355], ["O", 0.3818, 0.2175, 0.7713], ["O", 0.2327, 0.6995, 0.6793], ["O", 0.8874, 0.943, 0.5478], ["Ta", 0.5143, 0.0426, 0.9468], ["Ta", 0.2463, 0.9961, 0.6047], ["O", 0.1039, 0.3875, 0.5387], ["O", 0.2628, 0.9699, 0.8904], ["O", 0.3535, 0.0325, 0.9656], ["Ta", 0.4588, 0.1608, 0.6671], ["Zr", 0.9658, 0.8488, 0.5044], ["O", 0.5576, 0.2991, 0.6621], ["O", 0.4338, 0.7883, 0.5263], ["O", 0.8854, 0.7873, 0.4557], ["O", 0.6108, 0.0712, 0.6746], ["O", 0.7755, 0.0045, 0.6171], ["O", 0.7255, 0.1728, 0.8105], ["O", 0.0858, 0.9348, 0.598], ["O", 0.874, 0.3699, 0.4456], ["O", 0.7071, 0.5208, 0.7894], ["Ta", 0.3772, 0.1314, 0.5181], ["O", 0.9527, 0.1565, 0.7896], ["O", 0.3302, 0.4246, 0.8058], ["O", 0.3427, 0.6815, 0.8895], ["Zr", 0.9137, 0.634, 0.9033], ["Ta", 0.9742, 0.2023, 0.7354], ["O", 0.8011, 0.774, 0.9113], ["O", 0.1474, 0.2706, 0.7425], ["O", 0.7853, 0.9994, 0.8622]]}, "definitions": "The barrier for holes is the channel's valence edge less the insulator's, and that for electrons is the insulator's conduction edge less the channel's. By our own rule, the glass's valence edge passes over one filled level for every 20 anions, which in oxides usually puts it 0.2 to 0.7 eV under the highest, and with nitrogen can put it further. Its conduction edge passes over up to as many empty levels that are spread over fewer than ten atoms.", "run_times": ["r²SCAN and HSE06 on the channel's crystal in our DFT code (8 atoms): 44 s on 16 vCPUs (Intel Xeon).", "melt, quench and vibrations of the glass with PET-MAD, 6 runs (97 atoms): 1,960 to 2,048 s each on 4 vCPUs (AMD EPYC).", "r²SCAN relaxation of the glass in our DFT code, 6 runs (97 atoms): 258 to 1,275 s each on 16 vCPUs (AMD EPYC, Intel Xeon).", "levels of the glass in our DFT code, once with HSE06 and twice with dielectric-dependent PBE0, 6 runs (97 atoms): 197 to 772 s each on 16 vCPUs (AMD EPYC, Intel Xeon).", "melt and quench of the insulator on the channel with PET-MAD, 10 runs (228 atoms): 1,030 to 2,503 s each on 16 vCPUs (AMD EPYC).", "r²SCAN relaxation of the stack in our DFT code, 10 runs (228 atoms): 184 to 448 s each on 16 vCPUs (AMD EPYC, Intel Xeon)."]}